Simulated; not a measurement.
{"formula": "Y5MgZn4", "space_group": "P4/mmm", "property": "relaxed structure and formation energy", "method": {"name": "r²SCAN", "program": "dft", "known_error": "On alloys and other crystals with few anions or none in our tests, it missed measured formation enthalpies by 0.05 eV per atom and volumes by 1.5% on average. Its competing phases and elements may have used any of our builds. Put on one zero, their energies agreed within 0.13 meV per atom in nine of ten, but about one magnetic run in fifty ended in another state."}, "notes": ["A learned potential took the relaxation's first steps, and DFT finished it. No distortion of lower symmetry was looked for, except any that an order of spins or orbitals brings, so the crystal may be unstable against one.", "The hull is built from a list of measured and predicted phases of these elements, in the same method. Most of those were relaxed by a learned potential and then loosely by DFT, which in a few left the potential's cell as it was.", "In our tests the cohesive energies of 22 transition metals missed by 0.4 eV per atom on average, and a compound carries its elements' errors in proportion.", "The states at the Fermi level are averaged over about 0.1 eV.", "A label such as Y1 counts that element's sites, in the structure's order.", "The formation energy is relative to hcp Y (ferromagnetic in r²SCAN, unlike the real metal; the moments lower that metal by about 40 meV per Y atom), hcp Mg and hcp Zn.", "Our list of phases has no other structure of this formula, so none was compared."], "values": {"formation_energy_eV_per_atom": -0.33, "energy_above_hull_meV_per_atom": 0, "cohesive_energy_eV_per_atom": 3.15, "band_gap_eV": 0.0, "states_at_fermi_level_per_eV_per_atom": 0.97, "unenhanced_sommerfeld_coefficient_mJ_per_K2_per_mol_of_atoms": 2.28, "density_g_per_cm3": 5.13, "volume_Å3_per_atom": 23.66, "magnetic_order": "none", "dimensions_of_bonding": 3, "is_polar": false, "nearest_neighbours_Å": {"Y–Zn": 3.05, "Y–Mg": 3.34}, "neighbours": {"Y1": "8 Zn at 3.09 Å and 6 Y (2 at 3.54 and 4 at 3.58 Å)", "Y2": "8 Zn (4 at 3.09 and 4 at 3.11 Å) and 6 Y (1 at 3.51, 1 at 3.54 and 4 at 3.58 Å)", "Y3": "4 Zn at 3.05 Å, 4 Mg at 3.34 Å and 5 Y (1 at 3.51 and 4 at 3.58 Å)", "Mg": "8 Y at 3.34 Å and 4 Mg at 3.58 Å", "Zn1": "8 Y at 3.09 Å", "Zn2": "8 Y (4 at 3.05 and 4 at 3.11 Å)"}, "shortest_distances_of_other_pairs_Å": {"Zn–Zn": 3.55, "Mg–Zn": 3.89}, "lowest_mixture_of_other_formulas": [{"formula": "YZn", "space_group": "Pm-3m", "share_of_atoms": 0.4, "formation_energy_eV_per_atom": -0.385, "structure_is_from": "the Materials Project"}, {"formula": "Y2Zn", "space_group": "Pnma", "share_of_atoms": 0.3, "formation_energy_eV_per_atom": -0.273, "structure_is_from": "OQMD"}, {"formula": "YMgZn", "space_group": "P-62m", "share_of_atoms": 0.3, "formation_energy_eV_per_atom": -0.317, "structure_is_from": "the Materials Project"}], "energy_above_that_mixture_meV_per_atom": 0}, "structure": {"cell": {"a": 3.579, "c": 18.472}, "sites": [["Y", "1a", 0, 0, 0], ["Y", "2g", 0, 0, 0.1917], ["Y", "2g", 0, 0, 0.3818], ["Mg", "1d", 0.5, 0.5, 0.5], ["Zn", "2h", 0.5, 0.5, 0.0961], ["Zn", "2h", 0.5, 0.5, 0.2897]], "relaxed_in": "r²SCAN", "before_relaxation": {"source": "a calculated one from the Alexandria database", "space_group": "P4/mmm", "cell": {"a": 3.587, "c": 18.562}, "sites": [["Y", "1a", 0, 0, 0], ["Y", "2g", 0, 0, 0.1921], ["Y", "2g", 0, 0, 0.3825], ["Mg", "1d", 0.5, 0.5, 0.5], ["Zn", "2h", 0.5, 0.5, 0.0962], ["Zn", "2h", 0.5, 0.5, 0.2904]]}}, "notes_on_the_results": {"notes": ["The relaxed crystal is itself among the listed phases, one from Alexandria.", "No lower state came from starting with parallel or opposed spins. The relaxation ended with a net 0.12 μB in its cell of 10 atoms, which counts as only a trace, so the final run had no spin."]}, "run_times": {"relaxation_and_ground_state": ["The learned potential PET-MAD, first guess at the structure, which DFT may not use (10 atoms): 16 s on 4 vCPUs (AMD EPYC).", "r²SCAN single point, 17 runs: from 8 s (10 atoms, 128 k-points, light settings) to 72 s (20 atoms, 64 k-points, spin-polarised, light settings) on 4 vCPUs, summing to 7.2 min.", "r²SCAN single point (20 atoms, 81 k-points, spin-polarised, light settings): 7 s on 16 vCPUs (AMD EPYC).", "r²SCAN relaxation, 2 runs (10 atoms, 162 k-points, spin-polarised, 5 steps): 25 to 28 s each on 16 vCPUs (AMD EPYC).", "r²SCAN single point with band energies (10 atoms, 256 k-points, bands at 124 k-points): 9 s on 16 vCPUs (AMD EPYC).", "Together these used 48 vCPU-minutes."]}}